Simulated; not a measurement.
{"formula": "MnRh3In2", "space_group": "Cmmm", "property": "electric field gradients and quadrupole couplings", "method": {"name": "r²SCAN", "program": "dft", "known_error": "In our tests on 74 crystals, none a known magnet or with a U, 83 quadrupole couplings lay typically 10% from the measured ones, but small ones can be far off, and in four salts with nearly degenerate d orbitals Fe's Mössbauer splittings were mostly 1.6 to 3 times too large."}, "notes": ["The gradients are for atoms at rest. Vzz is the tensor's principal value of largest size. A coupling is the size of eQVzz/h, for the isotope's tabulated quadrupole moment Q (Stone, IAEA, INDC(NDS)-0833, 2021). A site's number counts its element's sites in the structure's order.", "Spin–orbit coupling is left out, which can move the gradients at and beside In. In our tests it moved some heavy elements' by next to nothing, and Bi's in Bi₂Se₃ by over half.", "The gradients are those of the magnetic state, whose order, uneven filling of the orbitals or slight distortion can give a site a gradient or an asymmetry that the structure's symmetry forbids. Where it makes a site's atoms differ, the largest is given. An NQR line leaves out the hyperfine field of that order, which would split it.", "The remaining notes are on the crystal's structure and ground state.", "r²SCAN can give a metal moments that are too large, or that the real one lacks, and can choose the wrong order."], "caution": "Some of these results are doubtful; see the notes after them.", "values": {"sites": {"Mn": {"Vzz_1e21_V_per_m2": 0.49, "asymmetry": 0.22, "isotope": "55Mn", "quadrupole_coupling_size_MHz": 3.88, "highest_NQR_line_MHz": 1.15}, "Rh1": {"Vzz_1e21_V_per_m2": -0.9, "asymmetry": 0.55}, "Rh2": {"Vzz_1e21_V_per_m2": 0.74, "asymmetry": 0.22}, "In1": {"Vzz_1e21_V_per_m2": 2.71, "asymmetry": 0.09, "Vzz_axis": "along c", "isotope": "115In", "quadrupole_coupling_size_MHz": 50.5, "highest_NQR_line_MHz": 8.41}, "In2": {"Vzz_1e21_V_per_m2": -1.35, "asymmetry": 0.39, "Vzz_axis": "along a", "isotope": "115In", "quadrupole_coupling_size_MHz": 25.2, "highest_NQR_line_MHz": 4.15}, "In3": {"Vzz_1e21_V_per_m2": -2.74, "asymmetry": 0.45, "Vzz_axis": "along c", "isotope": "115In", "quadrupole_coupling_size_MHz": 51.1, "highest_NQR_line_MHz": 8.38}}}, "structure": {"cell": {"a": 4.461, "b": 13.386, "c": 6.294}, "sites": [["Mn", "4i", 0, 0.1682, 0], ["Rh", "4k", 0, 0, 0.2469], ["Rh", "8n", 0, 0.3313, 0.2425], ["In", "2b", 0.5, 0, 0], ["In", "2c", 0.5, 0, 0.5], ["In", "4j", 0, 0.1668, 0.5]], "relaxed_in": "r²SCAN", "starting_structure": "a calculated one from the Alexandria database"}, "ground_state": {"method": "r²SCAN", "program": "dft", "energy_above_hull_meV_per_atom": 14, "magnetic_order": "ferromagnetic"}, "notes_on_the_results": {"notes": ["By Löwdin's projections, In1's p orbital along the axis of Vzz holds 0.69 electrons, and the two across it 0.80 each on average; In2's p orbital along the axis of Vzz holds 0.72 electrons, and the two across it 0.72 each on average; In3's p orbital along the axis of Vzz holds 0.82 electrons, and the two across it 0.70 each on average. These counts move charge from anions to cations, so they compare only between sites with like neighbours, and to about 0.03 electron. In our tests an imbalance of under 0.2 electron followed the gradient poorly.", "At Mn, Rh1 and Rh2, a coarser mesh of k-points may change the gradient by up to a quarter, or by 0.04 × 10²¹ V/m² where it is small.", "The remaining notes are on the crystal's structure and ground state.", "The crystal lies 14 meV per atom above another structure of this formula, one built by analogy with a form of TbRh₃In₂, in space group P-3m1."]}, "run_times": {"this_property": ["r²SCAN single point with electric field gradients, 2 runs (12 atoms, spin-polarised): 53 s (480 k-points) and 2.2 min (960 k-points) on 16 vCPUs (Intel Xeon).", "r²SCAN single point (12 atoms, 600 k-points, spin-polarised): 1.9 min on 16 vCPUs (Intel Xeon).", "Together these used 79 vCPU-minutes."]}}